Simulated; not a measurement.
{"formula": "K2CdP2O7", "space_group": "C2/c", "property": "dielectric response", "method": {"name": "r²SCAN perturbation theory, at 0 K", "program": "dft", "known_error": "In our tests against measurements, in r²SCAN, electronic permittivities of main-group and closed-shell compounds were typically 4% too high (65 crystals), and static ones under 20 were 4% off (85, mostly measured at room temperature)."}, "notes": ["The indices and the reflectance, at normal incidence, hold well below the gap and above the vibrations, and the polarisability is by Clausius and Mossotti's relation. A single permittivity is a mean over directions, and the single index and the reflectance follow from the mean electronic permittivity. The principal indices are listed lowest first, and the birefringence is their spread.", "Tensors have x along a and y in the plane of a and b, and a Born tensor is that of the atom at its site's listed position, with a row for each direction of the field. An element's sites are numbered in the structure's order.", "The listed frequencies are harmonic, at Γ and transverse, with each degenerate set given once. Stability away from Γ wasn't calculated.", "The remaining notes are on the crystal's structure and ground state.", "The gap in r²SCAN is typically 20 to 30% too narrow, by our tests."], "values": {"static_permittivity": 7.86, "electronic_permittivity": 2.64, "ionic_permittivity": 5.22, "refractive_index": 1.62, "principal_refractive_indices": [1.619, 1.626, 1.628], "birefringence": 0.008, "reflectance_below_the_gap": 0.057, "electronic_polarisability_Å3_per_formula_unit": 14.0, "static_permittivity_tensor": [[8.18, 0, -0.08], [0, 6.92, 0], [-0.08, 0, 8.48]], "electronic_permittivity_tensor": [[2.64, 0, -0.01], [0, 2.65, 0], [-0.01, 0, 2.62]], "born_charges_e": [{"site": "K", "mean": 1.2, "tensor": [[1.19, -0.05, 0.01], [-0.03, 1.23, 0.03], [-0.01, 0.02, 1.18]]}, {"site": "Cd", "mean": 2.56, "tensor": [[2.66, -0.02, -0.11], [0.04, 2.69, -0.25], [0.03, 0.08, 2.32]]}, {"site": "P", "mean": 3.38, "tensor": [[3.39, -0.05, 0.06], [0.11, 3.22, -0.49], [-0.12, 0.36, 3.53]]}, {"site": "O1", "mean": -1.88, "tensor": [[-1.08, 0, 0.33], [0, -1.31, 0], [0.32, 0, -3.26]]}, {"site": "O2", "mean": -1.64, "tensor": [[-1.57, 0.53, -0.09], [0.54, -2.04, 0.09], [-0.17, 0.32, -1.32]]}, {"site": "O3", "mean": -1.6, "tensor": [[-1.35, 0.41, -0.3], [0.38, -1.85, 0.58], [-0.3, 0.56, -1.61]]}, {"site": "O4", "mean": -1.67, "tensor": [[-2.46, -0.11, 0.21], [-0.07, -1.24, -0.09], [0.41, 0.01, -1.32]]}], "infrared_active_frequencies_cm-1": [53, 57, 102, 106, 108, 110, 120, 120, 136, 137, 141, 151, 165, 167, 187, 201, 212, 247, 339, 346, 365, 404, 453, 498, 503, 514, 556, 615, 709, 864, 984, 1021, 1086, 1087, 1141, 1160], "permittivity_that_each_adds": [0.07, 0.11, 1.02, 0.11, 0.45, 0.02, 0.37, 0.14, 0.01, 0.05, 0.12, 0.21, 0.13, 0.38, 0.34, 0.58, 0.22, 0.01, 0.0, 0.0, 0.0, 0.02, 0.03, 0.0, 0.23, 0.05, 0.04, 0.0, 0.03, 0.17, 0.0, 0.02, 0.02, 0.13, 0.04, 0.09], "other_optical_frequencies_cm-1": [69, 84, 91, 97, 104, 107, 122, 142, 145, 164, 168, 178, 201, 217, 258, 332, 343, 352, 414, 458, 504, 512, 551, 565, 609, 710, 946, 993, 1026, 1067, 1068, 1143, 1146], "highest_polar_longitudinal_frequency_cm-1": 1228}, "structure": {"cell": {"a": 9.766, "b": 5.56, "c": 12.806, "beta": 106.88}, "sites": [["K", "8f", 0.1497, 0.2073, 0.668], ["Cd", "4c", 0.25, 0.25, 0], ["P", "8f", 0.027, 0.2828, 0.3699], ["O", "4e", 0, 0.1554, 0.25], ["O", "8f", 0.1048, 0.4818, 0.8654], ["O", "8f", 0.1123, 0.0957, 0.4467], ["O", "8f", 0.1241, 0.3219, 0.1215]], "relaxed_in": "r²SCAN", "starting_structure": "a measured one from the Crystallography Open Database"}, "ground_state": {"method": "r²SCAN", "program": "dft", "energy_above_hull_meV_per_atom": 0, "magnetic_order": "none"}, "notes_on_the_results": {"notes": ["Of the 5.22 that the ions add to the mean permittivity, 1.02 comes from the vibration at 102 cm⁻¹ (kinetic energy 50% K and 38% O), 0.58 from that at 201 cm⁻¹ (47% O, 37% K and 10% P) and 0.45 from that at 108 cm⁻¹ (48% O and 45% K). The lowest vibration that adds 0.1 or more is at 57 cm⁻¹ (36% O, 35% Cd, 16% K and 13% P), and adds 0.11. The polar vibrations' mean frequency, weighted by what each adds and taken over inverse squares, is 134 cm⁻¹. That leaves out those under 57 cm⁻¹, which together add only 0.07.", "The lowest optical vibration's kinetic energy is 44% Cd, 34% O, 11% K and 11% P, and the highest one's 57% O and 43% P.", "The structure's symmetry forbids piezoelectricity."]}, "run_times": {"this_property": ["r²SCAN DFPT Γ-point phonons, permittivity and Born charges with their ground state (24 atoms, 32 k-points, further k-points of its own for the field's response): 36 s on 16 vCPUs (AMD EPYC)."]}}